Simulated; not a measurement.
{"formula": "La2MgSnN", "space_group": "P4/mmm", "property": "optical response and colour of a metal", "method": {"name": "r²SCAN", "program": "dft", "known_error": "In our tests on 21 metals, its reflectance near 633 nm missed the measured one by 4 percentage points in the median, but by 19 to 28 in copper, TiN and AuAl₂, and in an earlier test by 38 in VN."}, "notes": ["The spectrum is that of independent particles, without local fields or spin–orbit coupling. The free electrons' damping isn't calculated, but taken as 0.1 eV. The transitions between bands are smeared by 0.1 eV, and their lifetimes, which would smooth peaks and dips, are left out.", "A reflectance is a flat surface's at normal incidence, and the colour is that of its mirror reflection in daylight. They and ε are means over polarisations. The film is free-standing and has that mean ε, and the sunlight is AM1.5G. The sphere is far smaller than the wavelength, and a value for a range is a mean over photon energy. The dip is the lowest clear local minimum from 390 to 750 nm, and its place is only rough.", "r²SCAN misplaces the f levels of La, so the transitions from or to them are unreliable.", "The lowest plasmon is taken as the first energy at which ε₁ rises through zero with an ε₂ under 2, or under 5 if that zero is sharp. The strongest peak of energy loss can lie far higher. Over 8 eV ε₁ often grazes zero, so the plasmon can be many eV wide, and another zero could have counted. Its energy hasn't been tested against measurement."], "structure": {"cell": {"a": 5.153, "c": 4.489}, "sites": [["La", "2e", 0, 0.5, 0.5], ["Mg", "1a", 0, 0, 0], ["Sn", "1c", 0.5, 0.5, 0], ["N", "1b", 0, 0, 0.5]], "relaxed_in": "r²SCAN", "starting_structure": "a calculated one from the Alexandria database"}, "values": {"unscreened_plasma_energy_of_free_electrons_eV": 3.52, "least_unscreened_plasma_energy_over_polarisations_eV": 3.39, "polarisation_of_plasmon_and_onset": "along c", "lowest_plasmon_eV": 10.17, "interband_onset_eV": null, "reflectance_percent": {"450 nm": 46, "550 nm": 42, "633 nm": 46, "650 nm": 48}, "permittivity_at_633_nm": {"ε1": 3.3, "ε2": 16}, "dip_in_reflectance": {"wavelength_nm": 500, "reflectance_percent": 42}, "interband_ε2": {"0.5 eV": 24, "0.75 eV": 11, "1 eV": 7.6, "1.25 eV": 7.2, "1.5 eV": 12, "2 eV": 14, "3 eV": 12, "5 eV": 9.0}, "colour_CIELAB": {"L*": 71, "a*": 4, "b*": -2, "C*": 4}, "sunlight_absorbed_by_an_opaque_piece_percent": 55, "daylight_through_a_10_nm_film_percent": 32, "width_of_hyperbolic_range_eV": 0.0, "absorption_of_a_small_sphere_in_water_um2_per_um3": {"400 to 700 nm": 15, "700 to 1350 nm": 6.5}, "mean_interband_ε2_from_800_to_2500_nm": 11}, "ground_state": {"method": "r²SCAN", "program": "dft", "energy_above_hull_meV_per_atom": 54, "magnetic_order": "none"}, "notes_on_the_results": {"notes": ["The free electrons' plasma energy is 3.52 eV (3.4 across c and 3.8 along c). The plasmon is given for light polarised along c, where the crystal conducts best. That polarisation's ε₁ first rises through zero at 1.00 eV, but with an ε₂ of 7.9 that is too damped to count as a plasmon. The lowest zero that is sharp, or has little loss, is the plasmon at 10.17 eV.", "Up to 8 eV, the mean ε₂ of the transitions between bands has local peaks of 24 at 0.5 eV, 19 at 1.8 eV and 9.1 at 5.1 eV. For light polarised along c, the ε₂ of the transitions between bands is already over 1 at 0.3 eV, the lowest energy that is looked at, so no onset is given. A clear window, in which it stays under 1 just above the plasmon, is looked for only where the plasmon lies under 5 eV.", "Between 0.5 and 5 eV, a small sphere of it in water absorbs with its most prominent peak at 4.12 eV, where its cross-section for each volume is 62 μm² per μm³ and ε is −1.4 + 6.2i for the polarisation that absorbs most. The sphere's plasmon needs ε₁ near −3.5 and a small ε₂.", "From 3.18 eV to 3.49 eV, ε₁ is negative for one polarisation and positive for another, and that is the widest of several such stretches. But to count as hyperbolic it has to be larger in size than ε₂ in both, and no such range is 0.05 eV wide. Within that stretch it comes nearest at 3.46 eV, where ε is −0.81 + 11i across c and 0.76 + 12i along c."]}, "run_times": {"this_property": ["r²SCAN single point with independent-particle optics (5 atoms, 490 k-points, 245-point k-mesh for the optics, 85 bands, k·p interpolation between the k-points): 34 s on 4 vCPUs (AMD EPYC)."]}}